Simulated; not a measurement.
{"formula": "Mg2ScNbN4", "space_group": "P2/m", "property": "band gap", "method": {"name": "HSE06, without phonons or spin–orbit coupling, but for the values that name the coupling", "program": "dft", "known_error": "In our tests on 150 semiconductors to which it gave 1 to 4 eV, HSE06 missed the measured gap by 0.3 eV on average, and was up to about 1 eV too narrow in ionic ones."}, "structure": {"cell": {"a": 5.357, "b": 3.126, "c": 5.408, "beta": 109.3}, "sites": [["Mg", "1a", 0, 0, 0], ["Mg", "1f", 0, 0.5, 0.5], ["Sc", "1e", 0.5, 0.5, 0], ["Nb", "1g", 0.5, 0, 0.5], ["N", "2m", 0.2645, 0, 0.7416], ["N", "2n", 0.2653, 0.5, 0.265]], "relaxed_in": "r²SCAN", "starting_structure": "a calculated one from the Alexandria database"}, "values": {"band_gap_eV": 1.09, "gap_type": "direct", "valence_top_at": "Γ", "conduction_bottom_at": "Γ", "least_direct_gap_eV": 1.09, "band_gap_with_spin_orbit_eV": 1.09}, "ground_state": {"method": "r²SCAN", "program": "dft", "energy_above_hull_meV_per_atom": 33, "band_gap_eV": 0.53, "magnetic_order": "none"}, "notes_on_the_results": {"notes": ["Spin–orbit coupling doesn't change the gap in r²SCAN on this structure, and so is taken not to change HSE06's."]}, "run_times": {"this_property": ["HSE06 single point with band energies (8 atoms, 180 k-points, bands at 3 k-points): 19 s on 16 vCPUs (AMD EPYC).", "r²SCAN+SOC single point with band energies (8 atoms, 168 k-points, with a search for the band edges over many further k-points): 8 s on 16 vCPUs (AMD EPYC).", "Together these used 7.2 vCPU-minutes.", "Of these, the runs added for a study of the band edges with spin–orbit coupling (methods run: r²SCAN+SOC) used 2.1 vCPU-minutes.", "A calculation may also rest on runs that weren't added for it."]}}